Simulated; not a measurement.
{"formula": "NiPt", "space_group": "P2/m", "property": "Bader charges", "method": {"name": "r²SCAN, with Bader's analysis of the density", "program": "our DFT code", "known_error": "In our tests on over 100 crystals, our DFT code's and VASP's mean charges of an element differed by 0.01 e in the median, and by about 0.3 e at most, in perchlorates, where our DFT code's match a calculation with all the electrons."}, "notes": ["Sites are numbered by element in the order of the structure's list, and are given only where an element's atoms differ by 0.05 e or more.", "A Bader charge is not an oxidation state: in a salt it's usually smaller, and in an alloy it also counts how the atoms share the space.", "Our own script averages the atoms' charges, and gives any maximum of the density on a bond between two like atoms of a non-metal or metalloid to those atoms.", "Electrons between the atoms, as in an electride, count as an atom's unless the density has a maximum there.", "The values leave out spin–orbit coupling.", "The remaining notes are on the crystal's structure and ground state.", "r²SCAN can give a metal moments that are too large, or that the real one lacks, and can choose the wrong order."], "caution": "The crystal's structure or ground state is in some doubt; see the notes after the results.", "values": {"mean_charges_e": {"Ni": 0.36, "Pt": -0.36}, "charges_of_unlike_sites_e": {"Ni1": 0.36, "Ni2": 0.47, "Ni3": 0.34, "Ni4": 0.32, "Pt1": -0.32, "Pt2": -0.38}, "mean_basin_volumes_Å3": {"Ni": 10.5, "Pt": 16.2}}, "structure": {"cell": {"a": 4.618, "b": 5.378, "c": 6.446, "beta": 90.69}, "sites": [["Ni", "1a", 0, 0, 0], ["Ni", "1b", 0, 0.5, 0], ["Ni", "2j", 0.5, 0.2332, 0], ["Ni", "2m", 0.3307, 0, 0.6777], ["Pt", "2n", 0.3316, 0.5, 0.6865], ["Pt", "4o", 0.1705, 0.2446, 0.3189]], "relaxed_in": "r²SCAN", "starting_structure": "a calculated one from the Alexandria database"}, "ground_state": {"method": "r²SCAN", "program": "our DFT code", "energy_above_hull_meV_per_atom": 30, "magnetic_order": "antiferromagnetic"}, "notes_on_the_results": {"notes": ["The remaining notes are on the crystal's structure and ground state.", "The crystal lies 30 meV per atom above another structure of this formula, one from the Materials Project in space group P4/mmm."]}, "run_times": {"this_property": ["Our DFT code, r²SCAN single point with Bader charges (24 atoms, 288 k-points, spin-polarised): 2.3 min on 16 vCPUs (AMD EPYC)."]}}